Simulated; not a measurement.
{"step": "SiOC(CH3)(CHC(CH3)(O))* → acac* + Si*", "abbreviations": {"acac": "acetylacetonate, C5H7O2"}, "face": "Cu(111)", "about": "Part of a network of reactions for the thermal atomic layer deposition of Cu on itself. The slab was cut from the crystal at rev-vdW-DF2's lattice (a = 3.608 Å), and is 6.2 Å thick, with its lowest 50% of atoms held. In rev-vdW-DF2's tests of this slab with Cl, CO and an adatom, a finer k-mesh than the energies' moved an energy of adsorption by up to 0.02 eV (1.4%), a wider cell (where the site was the same) by 0.03 eV (2.2%), and more held layers by 0.04 eV (3.0%), where the percentages are of those energies' mean size.", "method": "Plane-wave PAW DFT in our DFT code. rev-vdW-DF2 made the structures and vibrations, from starts that learned potentials proposed, and r²SCAN+rVV10, optB88-vdW and RPBE are single points on those structures. optB88-vdW is close kin to rev-vdW-DF2, so their agreement shows little, and RPBE has no dispersion, so it binds large fragments too weakly. A star marks what is adsorbed. Each fragment is alone in its cell on a clean face, where a film that grows is crowded and rough. Energies are electronic, with no zero-point energy unless they say so. The slab is Cu64, with its lowest 32 atoms held, in a cell of 0.90 nm² by 25 Å, with a dipole correction. Its k-mesh is 2×2 shifted for structures and 4×4 shifted for energies, which are extrapolated from a Gaussian smearing of 0.2 eV. Each energy had a search for lower electronic states. rev-vdW-DF2's also tested for a magnet, and the other methods have spin only where it found one. Wavenumbers are with the slab held still, so by the reduced mass the stretch of a bond to one of its atoms is too low, by up to about half where that atom is much the lighter. Reactants and products are each at their lowest found, and apart, from runs that aren't among those timed here. Atoms count as bonded within 1.22 times the sum of their covalent radii plus 0.1 Å, and hollows of different stacking aren't told apart.", "search": "The learned potential PET-MAD began 18 scans and 40 guesses with the bonds half made, and refined the lowest, which it also tried at 24 other places. Another learned potential climbed from 32 copies of the lowest tops. DFT tried 4 of the lowest paths, and a lower one may exist. Moves between sites and conformers are taken to be faster than the step. One calculator jumped between all these structures, which is the likely cause of any warning on its trajectory's energy.", "known_errors": ["Against 15 barriers of small molecules on Ru, Rh, Ir and NiAl, derived from measurements (three are those of functionals that match molecular beams, one of them RPBE), the mean absolute error was 0.41 eV (46% of the mean size) in rev-vdW-DF2, 0.50 (55%) in r²SCAN+rVV10, 0.35 (39%) in optB88-vdW and 0.16 (18%) in RPBE. On average rev-vdW-DF2 put the 7 from the gas 0.56 eV (77%) too low, the 5 splittings on the surface 0.29 eV (31%) too low and the 3 recombinations 0.28 eV (22%) too high. In rev-vdW-DF2, 29 differences between them of over 0.2 eV (0.87 on average) were 58% off, and 86% had the right sign. So rev-vdW-DF2 missed our pass mark (0.2 eV and 25%, with differences under 50% off and 85% right in sign). RPBE met it. Trends between faces are barely tested. No measured case had a halogen, a precursor or a large ligand, or was on Mo or a silicide.", "A random 162 steps were searched again on PET-MAD alone, about three times as hard and from another seed. In rev-vdW-DF2 its top was over 0.1 eV lower (about 14% of a typical barrier) in 24, and that much higher in 11. Only 10 of the lower ones were converged saddles that lead to the products, and those were at most 0.5 eV lower.", "As a test of the program alone, VASP made r²SCAN+rVV10 single points on the same structures for 1099 steps of smaller fragments without spin. Its barriers differed from our DFT code's by a mean 0.004 eV (0.6% of their mean size), and by at most 0.03."], "outcome": "The top is a saddle that was converged on DFT's forces, with a negative curvature along its mode. DFT relaxations from its two sides gave the structures before and after it. Those could stop at 0.05 eV/Å, so either may be a shelf and no true minimum.", "top_above_the_reactants_eV": {"rev-vdW-DF2": 0.76, "r²SCAN+rVV10": 0.71, "optB88-vdW": 0.74, "RPBE": 1.03, "range": "0.32 eV, 40% of their mean size (0.05 eV without RPBE)"}, "reaction_energy_eV": {"rev-vdW-DF2": 0.58, "r²SCAN+rVV10": 0.43, "optB88-vdW": 0.57, "RPBE": 0.92, "range": "0.49 eV, 78% of their mean size (0.15 eV without RPBE)", "signs": "agree"}, "rates": {"about": "By transition-state theory, at kT/h over the highest in free energy of the top and the two sides, with no tunnelling, diffusion or count of equivalent paths. Where two fragments meet, a constant is per site, and is to be multiplied by both coverages. The adsorbate's atoms vibrate harmonically on a rigid slab, with imaginary modes and those under 50 cm⁻¹ raised to that, which understates the entropy of what is loosely bound.", "°C": [200, 300, 400], "forward": {"rev-vdW-DF2_zero_point_change_to_the_top_eV": -0.03, "rev-vdW-DF2_prefactor_over_the_top_at_300_°C_per_s": "3.8e+12", "log10_rate_constant_per_s": {"rev-vdW-DF2": [4.8, 6.2, 7.1], "r²SCAN+rVV10": [5.3, 6.6, 7.5], "optB88-vdW": [4.9, 6.3, 7.2], "RPBE": [1.9, 3.8, 5.1], "range": [3.4, 2.8, 2.4], "range_without_RPBE": [0.5, 0.4, 0.4]}}, "backward": {"rev-vdW-DF2_zero_point_change_to_the_top_eV": -0.01, "rev-vdW-DF2_prefactor_over_the_top_at_300_°C_per_s": "4.1e+12", "log10_rate_constant_per_s": {"rev-vdW-DF2": [10.9, 11.2, 11.4], "r²SCAN+rVV10": [9.7, 10.2, 10.6], "optB88-vdW": [10.8, 11.1, 11.4], "RPBE": [11.5, 11.7, 11.9], "range": [1.8, 1.5, 1.3], "range_without_RPBE": [1.2, 1.0, 0.8]}}}, "in_rev-vdW-DF2": {"apart": {"SiOC(CH3)(CHC(CH3)(O))*": "Si to 3 Cu", "acac*": "O to 2 Cu (×2)", "Si*": "Si to 3 Cu"}, "along_the_path": {"before": {"eV_against_the_top_on_the_structures_mesh": -0.81, "parting_O14–Si15_Å": 1.68, "bonded": "Si to 3 Cu"}, "top": {"eV_against_the_top_on_the_structures_mesh": 0.0, "parting_O14–Si15_Å": 2.55, "bonded": "O to 3 Cu; O to 1 Cu; Si to 3 Cu"}, "after": {"eV_against_the_top_on_the_structures_mesh": -0.05, "parting_O14–Si15_Å": 3.29, "bonded": "O to 3 Cu; O to 1 Cu; Si to 3 Cu"}}, "at_the_top": {"bonds_to_the_slab_Å": {"O6–Cu(s)": [2.16, 2.16, 2.16], "O14–Cu(s)": [2.12], "Si15–Cu(s)": [2.27, 2.27, 2.49]}, "own_bonds_Å": {"C1–C5": 1.5, "C5–O6": 1.31, "C5–C7": 1.39, "C7–C9": 1.42, "C9–C10": 1.51, "C9–O14": 1.27}, "bader_charge_e": -0.31, "bader_charges_e": {"C1": 0.01, "C5": 0.69, "O6": -1.16, "C7": -0.04, "C9": 0.8, "C10": 0.01, "O14": -1.15, "Si15": 0.39}, "work_function_eV": {"clean": 5.02, "with_it": 3.86}, "d_band_centre_of_the_bonded_atoms_when_clean_eV": -2.44, "largest_move_of_a_slab_atom_Å": 0.12, "wavenumbers_cm-1": "81i 35 41 59 89 102 131 142 144 149 185 194 202 286 360 407 509 532 624 629 780 902 923 996 1001 1009 1011 1188 1222 1339 1340 1346 1410 1416 1417 1425 1479 1535 2919 2946 2968 3000 3043 3051 3105", "structure_Å": "C1 0.00 0.00 3.37; H2 -0.84 -0.54 2.90; H3 0.91 -0.55 3.08; H4 -0.11 -0.02 4.46; C5 0.06 1.39 2.82; O6 0.22 1.47 1.52; C7 -0.08 2.49 3.66; H8 -0.24 2.24 4.71; C9 -0.04 3.88 3.37; C10 -0.29 4.83 4.52; H11 -1.18 5.44 4.28; H12 0.55 5.53 4.61; H13 -0.45 4.31 5.47; O14 0.19 4.42 2.24; Si15 0.24 6.92 1.74; Cu(s) -1.11 2.19 -0.01; Cu(s) 0.23 -0.09 0.03; Cu(s) 1.59 2.20 0.01; Cu(s) 0.23 4.40 0.12; Cu(s) -1.14 6.57 -0.03; Cu(s) 1.60 6.56 -0.04; Cu(s) 0.23 8.77 0.07"}}, "run_times": ["a search for a fragment's poses with the learned potential PET-MAD (79 atoms): 1,073 s on 16 vCPUs (Intel Xeon).", "a search for a step's saddles with the learned potential PET-MAD (79 atoms): 1,378 s on 16 vCPUs (AMD EPYC).", "rev-vdW-DF2 search for a saddle and its ends in our DFT code, with the learned potential PET-MAD choosing the steps, 2 runs (79 atoms): 889 to 2,577 s each on 16 vCPUs (AMD EPYC).", "rev-vdW-DF2 relaxation of a slab in our DFT code (64 atoms): 33 s on 16 vCPUs (AMD EPYC).", "rev-vdW-DF2 single point on a slab in our DFT code, with a search for lower electronic states, 3 runs (64 to 79 atoms): 22 to 346 s each on 16 vCPUs (AMD EPYC).", "r²SCAN+rVV10 single point on a slab in our DFT code, with a search for lower electronic states, 2 runs (64 to 79 atoms): 210 to 715 s each on 16 vCPUs (AMD EPYC, Intel Xeon).", "optB88-vdW single point on a slab in our DFT code, with a search for lower electronic states, 2 runs (64 to 79 atoms): 73 to 291 s each on 16 vCPUs (Intel Xeon).", "RPBE single point on a slab in our DFT code, with a search for lower electronic states, 2 runs (64 to 79 atoms): 50 to 61 s each on 16 vCPUs (AMD EPYC).", "searches for saddles and their ends with a learned potential, and not DFT (79 atoms): 27 s on one shared H100.", "rev-vdW-DF2 force constants of an adsorbate by finite differences in our DFT code, 3 runs (79 atoms): 355 to 509 s each on 16 vCPUs (AMD EPYC)."]}